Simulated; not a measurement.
{"formula": "BaGa4O7", "space_group": "P6_3/m", "property": "vacancy", "of": {"defect": "O vacancy", "site": ["O", "2a", 0, 0, 0.25], "charge": 0}, "method": {"name": "r²SCAN supercell, relaxed in a fixed cell", "program": "dft", "known_error": "In 25 pure metals the vacancy's energy was 0.3 eV from the measured one on average and up to 1.1 eV off, and O's in twelve oxides 0.8 eV and up to 1.9; no alloy or metallic compound was checked, and of magnetic compounds only two oxides, whose O vacancies were 0.3 and 0.9 eV too high."}, "notes": ["It is in a supercell of 96 atoms that repeats every 10.2 Å.", "In the compound the chemical potential of O is at most its element's, and wherever it is lower, the vacancy costs less by as much.", "Only the neutral defect was calculated, though in a crystal with a gap a charged one may cost less.", "An element's sites are numbered in the order in which the structure lists them.", "The remaining notes are on the crystal's structure and ground state.", "The gap in r²SCAN is typically 20 to 30% too narrow, by our tests."], "caution": "The crystal's structure or ground state is in some doubt; see the notes after the results.", "structure": {"cell": {"a": 5.08, "c": 13.707}, "sites": [["Ba", "2c", "1/3", "2/3", 0.25], ["Ga", "4e", 0, 0, 0.115], ["Ga", "4f", "1/3", "2/3", 0.5067], ["O", "2a", 0, 0, 0.25], ["O", "12i", 0.0076, 0.3557, 0.081]], "relaxed_in": "r²SCAN", "starting_structure": "a guess, made by putting other elements into another crystal's structure, and relaxing or resizing it with learned potentials"}, "values": {"formation_energy_with_its_atom_put_in_its_element_eV": 4.85, "the_same_with_no_atom_moved_eV": 5.32, "element_as": "O₂ molecules", "change_of_net_moment_muB": 0.0}, "ground_state": {"method": "r²SCAN", "program": "dft", "energy_above_hull_meV_per_atom": 0, "magnetic_order": "none"}, "notes_on_the_results": {"notes": ["Of the sites that DFT relaxed, the cheapest is O1.", "Relaxing moves the nearest atoms: 2 Ga by 0.30 Å inwards. The only distance that shortens by 0.4 Å or more, to under 3.6 Å, is Ga–Ga, from 3.70 to 3.11 Å.", "The crystal's gap in r²SCAN is 3.82 eV, and the vacancy leaves 2.0 electrons in it, about 1.1 eV above the valence band.", "A learned potential (PET-OMat) gave DFT its first guesses, and found no other low minimum by pushing the atoms around this vacancy. Also relaxed: O2, 0.09 eV higher (its largest move is Ga's 0.32 Å and its highest filled level lies about 1.7 eV above the valence band).", "The remaining notes are on the crystal's structure and ground state.", "Learned potentials relaxed some other structures of this formula and put them higher, and DFT didn't calculate them, so one may still be lower."]}, "run_times": {"this_property": ["The learned potential PET-OMat, relaxations of a supercell with a vacancy (95 atoms, 2 defect positions): 60 s on 16 vCPUs (AMD EPYC).", "r²SCAN relaxation in a fixed cell, 4 runs (2×2×2 k-mesh): from 26 s (95 atoms, 5 steps) to 59 s (95 atoms, 7 steps) on 16 vCPUs (AMD EPYC), summing to 3.2 min.", "r²SCAN single point, 10 runs (95 atoms): from 18 s (2×2×2 k-mesh) to 80 s (2×2×2 k-mesh, spin-polarised) on 16 vCPUs (AMD EPYC), summing to 7.9 min.", "r²SCAN single point, 2 runs (24 atoms): 10 s (32 k-points) and 16 s (72 k-points) on 4 vCPUs (AMD EPYC).", "Together these used 3.3 vCPU-hours.", "Its runs, timed or not, include those on the perfect crystal, but not any shared ones behind its element's energy."]}}